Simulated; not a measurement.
{"formula": "Ba2BeNpSe5", "space_group": "Cmc2_1", "property": "orbital make-up of the electronic states", "method": {"name": "r²SCAN+rVV10, with Löwdin's projections of the states", "program": "our DFT code", "known_error": "In our tests on 61 crystals, our DFT code and VASP agreed within 0.05 eV on a centre and 1 point on a share nine times in ten, but another choice of orbitals often changes a share by 10 to 60% of itself, and typically moves a centre by 0.1 eV, or by 0.3 for an early metal's d and 0.7 for a metal's p."}, "notes": ["Our DFT code projects the states on free atoms' orbitals, made orthogonal by Löwdin's method, and our own script averages over energy, so counts and shares are approximate.", "A shell's centre is the mean energy of the middle 80% of its filled states, over all its element's atoms, and its marks are the means around their 10% and 90% points. Its count includes its share of the bonds, so a formally empty shell has one too.", "Energies are from the valence-band top, and states are counted down to −12 eV, or −17 for Ba 5p, Np 6d and Se 4p. A shell may have gaps between its marks, so its centre is a mean and needn't be a level. Weight in a distant band can pull a mark far out, and the centre too.", "In reality the 5f states of Np are much changed by spin–orbit coupling and by correlation, which are left out, so their figures are only a rough guide.", "The shares of the highest filled and the lowest empty state are means over any states that are degenerate with them. Those within 0.3 eV can differ, since a flatter band nearby can outweigh that state.", "The rest of the states lies in shells that aren't named, such as most elements' outer s, or in no orbital, as between the atoms. Most metals' empty p shells aren't projected on, so their neighbours' counts and shares take in part of that weight.", "The empty d shell of Ba is projected on for the shares, and not for the counts.", "The d shells of Ba and Np are wide enough to take in part of the neighbours' states, so their weight in the filled states can be too high.", "These states are calculated without spin–orbit coupling, which would split Ba 5p and Se 4p.", "The remaining notes are on the crystal's structure and ground state.", "A partly filled 5f shell has several states in r²SCAN, and a calculation can end in one that is up to 0.1 eV per atom above the lowest, with another gap and another ranking of the magnetic orders.", "The ground state's moments on neptunium are the spins alone, without the orbital moments that spin–orbit coupling brings. The real moments on neptunium, and their order, may be quite different, or they may vanish.", "r²SCAN puts the filled 5f levels of neptunium too high and the empty ones too low, so the real gap may be much wider than r²SCAN's.", "With spin–orbit coupling a gap in r²SCAN+rVV10 is usually too narrow, so it needn't be nearer the real one than the gap without.", "r²SCAN+rVV10 can choose the wrong magnetic order, or give one to a crystal that really has none."], "caution": "The crystal's structure or ground state is in some doubt; see the notes after the results.", "structure": {"cell": {"a": 4.22, "b": 18.143, "c": 13.343}, "sites": [["Ba", "4a", 0, 0.1164, 0], ["Ba", "4a", 0, 0.1218, 0.3548], ["Be", "4a", 0, 0.4404, 0.2763], ["Np", "4a", 0, 0.1918, 0.6667], ["Se", "4a", 0, 0.0389, 0.6868], ["Se", "4a", 0, 0.3024, 0.0241], ["Se", "4a", 0, 0.3151, 0.3136], ["Se", "4a", 0, 0.343, 0.6762], ["Se", "4a", 0, 0.4999, 0.4164]], "relaxed_in": "r²SCAN+rVV10", "starting_structure": "a calculated one from the Alexandria database"}, "values": {"filled_shells": {"Ba 5p": {"electrons_per_atom": 6.0, "centre_eV": -12.15, "lower_mark_eV": -12.9, "upper_mark_eV": -11.0}, "Np 6d": {"electrons_per_atom": 2.3, "centre_eV": null, "lower_mark_eV": null, "upper_mark_eV": -1.3}, "Np 5f": {"electrons_per_atom": 4.0, "centre_eV": -0.76, "lower_mark_eV": -1.7, "upper_mark_eV": -0.2}, "Se 4p": {"electrons_per_atom": 4.8, "centre_eV": -1.7, "lower_mark_eV": -3.3, "upper_mark_eV": -0.5}}, "shares_within_0.3_eV_of_the_valence_band_top_percent": {"Se 4p": 60, "Np 5f": 33, "Ba 5d": 4, "Np 6d": 1, "the rest": 3}, "shares_within_0.3_eV_of_the_conduction_band_bottom_percent": {"Np 5f": 79, "Se 4p": 13, "Np 6d": 2, "Ba 5d": 2, "the rest": 3}, "shares_of_the_highest_filled_state_percent": {"Se 4p": 69, "Np 5f": 25, "Ba 5d": 4, "the rest": 2}, "shares_of_the_lowest_empty_state_percent": {"Np 5f": 80, "Se 4p": 13, "Ba 5d": 4, "the rest": 3}}, "ground_state": {"method": "r²SCAN+rVV10", "program": "our DFT code", "energy_above_hull_meV_per_atom": 31, "magnetic_order": "antiferromagnetic"}, "notes_on_the_results": {"notes": ["Part of Np 6d lies far down, among the s bands, which pull its lower mark down to −12.1 eV, and can pull its centre too, which comes out at −3.68 eV, so neither is given as a value.", "The highest energy at which Ba 5p holds most of the states is −11.92 eV, with no empty range between that and the next filled states.", "The remaining notes are on the crystal's structure and ground state.", "The ground state's band edges weren't searched for again with spin–orbit coupling, so its gap with that may be too wide."]}, "run_times": {"this_property": ["Our DFT code, r²SCAN+rVV10 single point with density of states, 2 runs (36 atoms, 54 k-points, 195-point k-mesh for the density of states, spin-polarised): 4.3 to 13 min each on 32 vCPUs.", "Of these, the runs added for the analysis of the shells (methods run: r²SCAN+rVV10) used 6.9 vCPU-hours.", "Of these, the runs added for the analysis of the band edges (methods run: r²SCAN+rVV10) used 2.3 vCPU-hours.", "A calculation may also rest on runs that weren't added for it."]}}